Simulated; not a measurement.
{"formula": "InSiTe3", "space_group": "C2/m", "property": "Seebeck coefficient against doping and temperature", "of": {"carriers": "holes"}, "method": {"name": "Boltzmann equation at a constant relaxation time, on HSE06's bands with spin–orbit coupling, as our own script fitted them to its levels and r²SCAN's", "program": "The DFT code and BoltzTraP2 26.3.1", "known_error": "In our tests on 16 doped crystals with gaps under 1 eV in r²SCAN, it missed 66 measured coefficients by 20 μV/K in the median, and nine in ten by under 70."}, "notes": ["BoltzTraP2 interpolated the bands from 368 k-points that symmetry leaves distinct, and misses further points near the edges by about 3 meV.", "Each mass is that of one parabolic band with as many holes and the same conductivity or Seebeck coefficient. Those are of the holes alone, and count the undoped crystal's own among them.", "The values without an axis are for grains of all orientations side by side. In so low a symmetry the axes are the conductivity's principal ones, which are found anew at each doping and temperature.", "While one sign of carrier conducts, the coefficient depends on how the relaxation time changes with energy, and not on its length. The second set of values has scattering in proportion to the density of states, which in doped crystals missed measurements by more, nearly always falling short, and sometimes had the wrong sign.", "Doping only moves the Fermi level in the static crystal's bands, which is crude at 10²¹ per cm³. Phonon drag and polarons are left out, and whether the crystal can be so doped or so heated isn't calculated.", "The remaining notes are on the crystal's structure and ground state.", "Without spin–orbit coupling, a narrow gap in r²SCAN+rVV10 of a compound of Sb, Te, Hg or Tl can be too wide as well as too narrow.", "With spin–orbit coupling a gap in r²SCAN+rVV10 is usually too narrow, so it needn't be nearer the real one than the gap without."], "caution": "Some of these results are doubtful; see the notes after them.", "structure": {"cell": {"a": 7.067, "b": 12.245, "c": 7.675, "beta": 107.58}, "sites": [["In", "4g", 0, 0.1669, 0], ["Si", "4i", 0.4477, 0, 0.8418], ["Te", "4i", 0.2461, 0, 0.2591], ["Te", "8j", 0.2449, 0.1696, 0.7413]], "relaxed_in": "r²SCAN+rVV10", "starting_structure": "a calculated one from the Alexandria database"}, "values": {"net_doping_per_cm3": [1e+18, 1e+19, 1e+20, 1e+21], "seebeck_coefficient_microvolt_per_K": {"300 K": [410, 224, 114, 47], "600 K": [569, 375, 208, 84], "900 K": [415, 457, 273, 114]}, "seebeck_coefficient_with_scattering_by_density_of_states_microvolt_per_K": {"300 K": [336, 148, -1, -15], "600 K": [449, 254, 77, -17], "900 K": [404, 334, 146, 6]}, "seebeck_coefficient_by_axis_microvolt_per_K": {"best conducting": {"300 K": [407, 220, 101, 39], "600 K": [556, 362, 196, 74], "900 K": [410, 447, 263, 104]}, "second": {"300 K": [411, 225, 116, 49], "600 K": [567, 373, 205, 82], "900 K": [507, 453, 266, 109]}, "third": {"300 K": [443, 266, 188, 67], "600 K": [653, 459, 279, 115], "900 K": [171, 516, 334, 154]}}, "conductivity_over_relaxation_time_1e18_per_ohm_m_s": {"300 K": [0.082, 0.79, 5.9, 29], "600 K": [0.052, 0.5, 4.3, 24], "900 K": [0.046, 0.33, 3.0, 20]}, "conductivity_over_relaxation_time_by_axis_1e18_per_ohm_m_s": {"best conducting": {"300 K": [0.13, 1.2, 8.4, 38], "600 K": [0.073, 0.72, 5.8, 31], "900 K": [0.062, 0.44, 4.0, 25]}, "second": {"300 K": [0.11, 1.1, 8.0, 35], "600 K": [0.069, 0.68, 5.8, 30], "900 K": [0.056, 0.43, 3.9, 25]}, "third": {"300 K": [0.011, 0.11, 1.2, 13], "600 K": [0.012, 0.12, 1.2, 11], "900 K": [0.02, 0.11, 1.1, 9.5]}}, "undoped_seebeck_coefficient_microvolt_per_K": {"600 K": 49, "900 K": -70}, "undoped_seebeck_coefficient_with_scattering_by_density_of_states_microvolt_per_K": {"600 K": 372, "900 K": 108}, "undoped_seebeck_coefficient_by_axis_microvolt_per_K": {"best conducting": {"600 K": 49, "900 K": -83}, "second": {"600 K": 388, "900 K": 152}, "third": {"600 K": -549, "900 K": -363}}, "undoped_conductivity_over_relaxation_time_1e18_per_ohm_m_s": {"600 K": 0.00092, "900 K": 0.034}, "undoped_conductivity_over_relaxation_time_by_axis_1e18_per_ohm_m_s": {"best conducting": {"600 K": 0.0013, "900 K": 0.045}, "second": {"600 K": 0.00093, "900 K": 0.033}, "third": {"600 K": 0.00053, "900 K": 0.023}}, "undoped_carriers_of_each_sign_per_cm3": {"600 K": 9500000000000000.0, "900 K": 4.6e+17}, "fermi_level_below_the_valence_band_top_eV": {"300 K": [-0.06, 0.01, 0.11, 0.26], "600 K": [-0.2, -0.08, 0.06, 0.23], "900 K": [-0.37, -0.21, -0.02, 0.2]}, "conductivity_mass_in_electron_masses": {"300 K": [0.34, 0.36, 0.48, 0.98], "600 K": [0.55, 0.56, 0.66, 1.2], "900 K": [0.86, 0.87, 0.94, 1.4]}, "seebeck_mass_in_electron_masses": {"300 K": [0.52, 0.55, 0.91, 1.6], "600 K": [0.9, 0.92, 1.1, 1.5], "900 K": [1.2, 1.2, 1.3, 1.4]}, "highest_power_factor_over_relaxation_time_1e10_W_per_m_K2_s": {"300 K": 9.3, "600 K": 22, "900 K": 30}, "doping_at_that_power_factor_per_cm3": {"300 K": 3e+20, "600 K": 3e+20, "900 K": 4e+20}, "seebeck_coefficient_at_that_power_factor_microvolt_per_K": {"300 K": 90, "600 K": 139, "900 K": 169}, "with_a_coefficient_of_at_least_100_microvolt_per_K": {"highest_power_factor_over_relaxation_time_1e10_W_per_m_K2_s": {"300 K": 8.9}, "doping_at_that_power_factor_per_cm3": {"300 K": 2e+20}, "seebeck_coefficient_at_that_power_factor_microvolt_per_K": {"300 K": 101}}, "gap_of_these_bands_eV": 0.91}, "ground_state": {"method": "r²SCAN+rVV10", "program": "dft", "energy_above_hull_meV_per_atom": 0, "magnetic_order": "none"}, "notes_on_the_results": {"notes": ["The bands are r²SCAN's, corrected by a fit to HSE06's own levels at 38 k-points. Near the edges the fit misses a point that is left out of it by about 4 meV, on average.", "The bands have a gap of 0.91 eV, against a gap of 0.66 eV in r²SCAN with spin–orbit coupling. HSE06 was made self-consistent on a thin k-mesh, which can widen a narrow gap by about 0.05 eV.", "Within 0.3 eV of their top, the valence bands have maxima at the zone-boundary point k = (0, 0, 0.5) (one valley), at a point near k = (0.33, 1, −0.31) (2 valleys, 0.12 eV lower) and at the zone-boundary point k = (0, 1, 0) (one valley, 0.14 eV lower). Here k is in the reciprocal axes of the conventional cell. Valleys with a barrier of under 15 meV between them count as one.", "The undoped crystal's own electrons and holes change the coefficient by 10 μV/K or more up to 10¹⁸ per cm³ at 900 K, and the second set's often at heavier doping and lower temperature too. Those values hang on the gap, and on giving electrons and holes the same relaxation time.", "The undoped values hang on the gap, and the coefficient above all on the assumption that electrons and holes have the same relaxation time. At 900 K the two sets disagree even in its sign, so the bands alone don't settle it. At 600 K they hold only for a perfect crystal, since a real one's defects can outnumber so few carriers. At 300 K the gap is too wide for the sums to give them.", "The highest power factor is sought among the dopings of 10¹⁷ to 10²¹ per cm³ that give the coefficient the carriers' own sign, and leave the Fermi level within 0.5 eV of the gap. At 300 K its coefficient is under 100 μV/K in size, so the carriers' own conduction of heat would leave a poor thermoelectric."]}, "run_times": {"this_property": ["r²SCAN single point, 2 runs (10 atoms): 6 s (30 k-points) and 16 s (135 k-points) on 4 vCPUs (AMD EPYC).", "r²SCAN single point with band energies (10 atoms, 80 k-points, bands at 131 k-points): 10 s on 16 vCPUs (AMD EPYC).", "r²SCAN single point with band energies, 2 runs (10 atoms, 80 k-points): 12 s (bands at 35 k-points) and 12 s (bands at 30 k-points) on 4 vCPUs (AMD EPYC).", "r²SCAN+SOC single point with band energies, 8 runs (10 atoms, 4×4×4 k-mesh): from 15 s (bands at 8 k-points) to 40 s (bands at 102 k-points) on 16 vCPUs (AMD EPYC), summing to 3.5 min.", "Gaussian-process model of a hybrid's correction to the bands, 3 runs: 1 to 2 s each on 4 vCPUs (AMD EPYC), summing to 4 s.", "HSE06+SOC single point with band energies, 2 runs (10 atoms, 18 k-points, light settings): 73 s (bands at 12 k-points) and 2.4 min (bands at 18 k-points) on 16 vCPUs (AMD EPYC).", "BoltzTraP2, band interpolation and Boltzmann transport (10 atoms, 6 bands, 368 irreducible k-points): 4 s on 4 vCPUs (AMD EPYC).", "BoltzTraP2, band interpolation and search for valleys (10 atoms, 6 bands, 368 irreducible k-points): 3 s on 4 vCPUs (AMD EPYC).", "Together these used 2.0 vCPU-hours."]}}